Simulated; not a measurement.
{"formula": "Mg2Cd3TeS4", "space_group": "I-4m2", "property": "electric field gradients and quadrupole couplings", "method": {"name": "r²SCAN+rVV10", "program": "dft", "known_error": "In our tests on 74 crystals, 83 quadrupole couplings of various elements lay typically 10% from the measured ones, and within 25% four times in five, though small ones can be far off."}, "notes": ["The gradients are for atoms at rest. Vzz is the tensor's principal value of largest size. A coupling is the size of eQVzz/h, for the isotope's tabulated quadrupole moment Q (Stone, IAEA, INDC(NDS)-0833, 2021). A site's number counts its element's sites in the structure's order.", "Spin–orbit coupling is left out, which can move the gradients at and beside Te. In our tests it moved some heavy elements' by next to nothing, and Bi's in Bi₂Se₃ by over half.", "The remaining notes are on the crystal's structure and ground state.", "The gap in r²SCAN+rVV10 is typically 20 to 30% too narrow, by our tests."], "structure": {"cell": {"a": 4.211, "c": 28.911}, "sites": [["Mg", "4e", 0, 0, 0.4066], ["Cd", "2a", 0, 0, 0], ["Cd", "4e", 0, 0, 0.1875], ["Te", "2c", 0, 0.5, 0.25], ["S", "4f", 0, 0.5, 0.0495], ["S", "4f", 0, 0.5, 0.6375]], "relaxed_in": "r²SCAN+rVV10", "starting_structure": "a calculated one, made by putting other elements into a structure from the Materials Project or the Crystallography Open Database and relaxing it with the learned potential PET-OMat"}, "values": {"sites": {"Mg": {"Vzz_1e21_V_per_m2": 0.85, "asymmetry": 0.03, "Vzz_axis": "along c", "isotope": "25Mg", "quadrupole_coupling_size_MHz": 4.09, "highest_NQR_line_MHz": 1.23}, "Cd1": {"Vzz_1e21_V_per_m2": 1.48, "asymmetry": 0.0}, "Cd2": {"Vzz_1e21_V_per_m2": 2.88, "asymmetry": 0.61}, "Te": {"Vzz_1e21_V_per_m2": 17.0, "asymmetry": 0.0}, "S1": {"Vzz_1e21_V_per_m2": 3.54, "asymmetry": 0.5, "isotope": "33S", "quadrupole_coupling_size_MHz": 5.94, "highest_NQR_line_MHz": 3.09}, "S2": {"Vzz_1e21_V_per_m2": 3.97, "asymmetry": 0.35, "isotope": "33S", "quadrupole_coupling_size_MHz": 6.66, "highest_NQR_line_MHz": 3.4}}}, "ground_state": {"method": "r²SCAN+rVV10", "program": "dft", "energy_above_hull_meV_per_atom": 51, "magnetic_order": "none"}, "run_times": {"this_property": ["r²SCAN+rVV10 single point with electric field gradients (10 atoms, 243 k-points): 23 s on 4 vCPUs (Intel Xeon)."]}}